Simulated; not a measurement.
{"formula": "Tm3FeSi3", "space_group": "C2/m", "property": "magnetic ground state among collinear orders", "method": {"name": "r²SCAN", "program": "our DFT code", "known_error": "On metals of V to Ni other than oxides and halides in our tests, it told rightly whether a magnet has a net moment or is an antiferromagnet in 82 of 96, made strong magnets' net moments 14% too large on average, and gave moments to 13 of 22 that have no magnetic order. Its competing phases and elements may have used one too. Put on one zero, their energies agreed within 0.13 meV per atom in nine of ten, but about one magnetic run in fifty ended in another state."}, "notes": ["The moments are spins alone, and a site's is that within a sphere whose radius is about 0.4 of its atom's shortest bond.", "A label such as Tm1 counts that element's sites, in the structure's order.", "Tm is calculated as trivalent, with its 4f electrons held in the core, so their moment and levels are left out. Its PAW file is pslibrary's, regenerated with an added f projector that was set by agreement with VASP.", "r²SCAN puts the magnetic metals Cr, Fe and Co too low in energy beside many of their compounds, so one that has been made can seem unstable, most of all where that element is among its competing phases.", "r²SCAN can give a metal moments that are too large, or that the real one lacks, and can choose the wrong order."], "caution": "Some of these results are doubtful; see the notes after them.", "structure": {"cell": {"a": 10.324, "b": 4.131, "c": 13.37, "beta": 110.77}, "sites": [["Tm", "4i", 0.0256, 0, 0.3786], ["Tm", "4i", 0.1015, 0, 0.9208], ["Tm", "4i", 0.2474, 0, 0.2277], ["Fe", "4i", 0.2547, 0, 0.5901], ["Si", "4i", 0.362, 0, 0.4566], ["Si", "4i", 0.3856, 0, 0.9247], ["Si", "4i", 0.451, 0, 0.7625]], "relaxed_in": "r²SCAN", "starting_structure": "a calculated one from the Materials Project"}, "values": {"magnetic_order_without_4f_moments": "antiferromagnetic", "kind_of_order_is_decided_in_this_method": true, "net_moment_without_4f_moments_μB_per_formula_unit": 0.0, "site_moments_without_4f_moments_μB": {"Tm1": [0.03, -0.03], "Fe": [2.21, -2.21]}, "list_of_orders": [{"order": "the ground state's order (spins opposed in half of the Fe–Fe pairs at 3.24 Å, none at 5.00 Å, all at 6.37 Å and none at 10.23 Å)", "energy_meV_per_magnetic_atom": -79}, {"order": "spins opposed in half of the Fe–Fe pairs at 3.24 Å, none at 5.00 Å, none at 6.37 Å and none at 10.23 Å", "energy_meV_per_magnetic_atom": -71}, {"order": "spins opposed in half of the Fe–Fe pairs at 3.24 Å, none at 5.00 Å, all at 6.37 Å and all at 10.23 Å", "energy_meV_per_magnetic_atom": -70}, {"order": "spins opposed in half of the Fe–Fe pairs at 3.24 Å, all at 5.00 Å, none at 6.37 Å and none at 10.23 Å", "energy_meV_per_magnetic_atom": -48}, {"order": "spins opposed in all of the Fe–Fe pairs at 3.24 Å, all at 5.00 Å, all at 6.37 Å and none at 10.23 Å", "energy_meV_per_magnetic_atom": -45}, {"order": "parallel spins", "energy_meV_per_magnetic_atom": 0}]}, "ground_state": {"method": "r²SCAN", "program": "our DFT code", "energy_above_hull_meV_per_atom": 2}, "notes_on_the_results": {"notes": ["By their coarse meshes of k-points, the list's energies can be several meV off.", "Spins are opposed in half of the Fe–Fe pairs at 3.15 Å and in all at 4.13 Å. The spins form (1 1 −1) layers 1.2 to 2.5 Å apart, two up and two down.", "This is the lowest state found from 20 collinear starts. The list's distances and energies, per Fe, are from rougher runs with fewer k-points, on the structure relaxed from parallel spins. With the two compared states relaxed and with the full k-points, this state lies 100 meV per Fe below parallel spins. The list leaves out further states, from −47 up.", "In its magnetic order, a distortion shifts atoms by up to 0.02 Å, which is averaged out in the structure that is given."]}}